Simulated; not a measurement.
{"formula": "ErNi2B2", "space_group": "C2/c", "property": "optical response and colour of a metal", "method": {"name": "r²SCAN", "program": "our DFT code", "known_error": "In our tests on 21 metals, its reflectance near 633 nm missed the measured one by 4 percentage points in the median, but by 19 to 28 in copper, TiN and AuAl₂, and in an earlier test by 38 in VN."}, "notes": ["The spectrum is that of independent particles, without local fields or spin–orbit coupling. The free electrons' damping isn't calculated, but taken as 0.1 eV. The transitions between bands are smeared by 0.1 eV, and their lifetimes, which would smooth peaks and dips, are left out.", "A reflectance is a flat surface's at normal incidence, and the colour is that of its mirror reflection in daylight. They and ε are means over polarisations. The film is free-standing and has that mean ε, and the sunlight is AM1.5G. The sphere is far smaller than the wavelength, and a value for a range is a mean over photon energy.", "The 4f electrons of Er are held in the core, so every transition from or to them is missing.", "The lowest plasmon is taken as the first energy at which ε₁ rises through zero with an ε₂ under 2, or under 5 if that zero is sharp. The strongest peak of energy loss can lie far higher. Over 8 eV ε₁ often grazes zero, so the plasmon can be many eV wide, and another zero could have counted. Its energy hasn't been tested against measurement.", "The remaining notes are on the crystal's structure and ground state.", "Er is calculated as trivalent, with its 4f electrons held in the core, so their moment and levels are left out. Its PAW file is pslibrary's, regenerated with an added f projector that was set by agreement with VASP."], "values": {"unscreened_plasma_energy_of_free_electrons_eV": 3.52, "least_unscreened_plasma_energy_over_polarisations_eV": 2.68, "polarisation_of_plasmon_and_onset": "in the direction in which the crystal conducts best", "lowest_plasmon_eV": 17.12, "interband_onset_eV": null, "reflectance_percent": {"450 nm": 45, "550 nm": 52, "633 nm": 52, "650 nm": 54}, "permittivity_at_633_nm": {"ε1": -1.3, "ε2": 15}, "interband_ε2": {"0.5 eV": 57, "0.75 eV": 43, "1 eV": 32, "1.25 eV": 21, "1.5 eV": 22, "2 eV": 15, "3 eV": 11, "5 eV": 6.2}, "plasmonic_quality_−ε1/ε2_at_633_nm": 0.08, "colour_CIELAB": {"L*": 76, "a*": -2, "b*": 6, "C*": 6}, "sunlight_absorbed_by_an_opaque_piece_percent": 44, "daylight_through_a_10_nm_film_percent": 29, "width_of_hyperbolic_range_eV": 0.0, "absorption_of_a_small_sphere_in_water_um2_per_um3": {"400 to 700 nm": 19, "700 to 1350 nm": 6.1}, "mean_interband_ε2_from_800_to_2500_nm": 33}, "structure": {"cell": {"a": 8.325, "b": 5.186, "c": 6.808, "beta": 126.87}, "sites": [["Er", "4e", 0, 0.1195, 0.25], ["Ni", "8f", 0.1263, 0.405, 0.7003], ["B", "8f", 0.17, 0.3264, 0.0247]], "relaxed_in": "r²SCAN", "starting_structure": "a calculated one from the Materials Project"}, "ground_state": {"method": "r²SCAN", "program": "our DFT code", "energy_above_hull_meV_per_atom": 0, "magnetic_order_without_4f_moments": "none"}, "notes_on_the_results": {"notes": ["The free electrons' plasma energy is 3.52 eV (4.1 along b, 3.6 at 15° from a and 2.7 at 52° from c). The plasmon is given for light polarised in the direction in which the crystal conducts best. That polarisation's ε₁ first rises through zero at 2.53 eV, but with an ε₂ of 9.9 that is too damped to count as a plasmon. The lowest zero that is sharp, or has little loss, is the plasmon at 17.12 eV.", "For light polarised in the direction in which the crystal conducts best, the ε₂ of the transitions between bands is already over 1 at 0.3 eV, the lowest energy that is looked at, so no onset is given. A clear window, in which it stays under 1 just above the plasmon, is looked for only where the plasmon lies under 5 eV.", "At 633 nm, by axis, ε is −6.1 + 16i at 20° from a, −2.2 + 13i along b and 4.4 + 18i at 57° from c. Depending on the polarisation, the reflectance runs from 49 to 58%, a contrast of 9 points.", "The absorption of a small sphere of it in water has no strong, clear peak between 0.5 and 5 eV, but rises to 53 μm² per μm³ by 5 eV. The sphere's plasmon needs ε₁ near −3.5 and a small ε₂.", "From 5.67 eV to 8 eV, the highest that is looked at, ε₁ is negative for one polarisation and positive for another, and that is the widest of several such stretches. But to count as hyperbolic it has to be larger in size than ε₂ in both, and no such range is 0.05 eV wide. Within that stretch it comes nearest at 7.48 eV, where ε is −1.0 + 5.3i at 24° from c and 1.2 + 5.9i along b."]}, "run_times": {"this_property": ["Our DFT code, r²SCAN single point with independent-particle optics (10 atoms, 567 k-points, 69 empty bands): 7.2 min on 16 vCPUs (AMD EPYC)."]}}